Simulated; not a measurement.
{"formula": "RbH3As4O12", "space_group": "P1", "property": "band gap", "method": {"name": "HSE06, without phonons or spin–orbit coupling, but for the values that name the coupling", "program": "dft", "known_error": "In our tests on crystals other than halides to which it gave 4 to 6 eV, HSE06 missed 14 measured band gaps by 0.4 eV on average, nearly always too narrow, and 28 edges of absorption by as much, either way."}, "notes": ["Coordinates of k are in the reciprocal axes of the conventional cell."], "structure": {"cell": {"a": 5.185, "b": 7.068, "c": 7.826, "alpha": 116.52, "beta": 94.66, "gamma": 95.34}, "sites": [["Rb", "1a", 0.0024, 0.0014, -0.0014], ["H", "1a", 0.4884, 0.0451, 0.7038], ["H", "1a", 0.506, 0.9439, 0.2956], ["H", "1a", 0.9766, 0.5196, 0.0199], ["As", "1a", 0.1476, 0.3575, 0.6896], ["As", "1a", 0.3971, 0.6832, 0.5677], ["As", "1a", 0.5955, 0.305, 0.4367], ["As", "1a", 0.8425, 0.6319, 0.3197], ["O", "1a", 0.0921, 0.3468, 0.8891], ["O", "1a", 0.1082, 0.7732, 0.4886], ["O", "1a", 0.2191, 0.6193, 0.7361], ["O", "1a", 0.3113, 0.4109, 0.3783], ["O", "1a", 0.4136, 0.2327, 0.6071], ["O", "1a", 0.498, 0.0473, 0.2448], ["O", "1a", 0.4942, 0.9428, 0.7562], ["O", "1a", 0.581, 0.7602, 0.3955], ["O", "1a", 0.6863, 0.5807, 0.622], ["O", "1a", 0.7751, 0.3697, 0.2637], ["O", "1a", 0.8882, 0.2178, 0.51], ["O", "1a", 0.8906, 0.649, 0.1163]], "relaxed_in": "r²SCAN", "starting_structure": "a calculated one from the Materials Project"}, "values": {"band_gap_eV": 5.16, "gap_type": "indirect, but nearly direct", "valence_top_at": "zone-boundary point k = (0, 0.5, 0)", "conduction_bottom_at": "Γ", "least_direct_gap_eV": 5.19, "least_direct_gap_at": "Γ", "band_gap_with_spin_orbit_eV": 5.16}, "ground_state": {"method": "r²SCAN", "program": "dft", "energy_above_hull_meV_per_atom": 0, "band_gap_eV": 3.87, "magnetic_order": "none"}, "notes_on_the_results": {"notes": ["Spin–orbit coupling doesn't change the gap in r²SCAN on this structure, and so is taken not to change HSE06's."]}, "run_times": {"this_property": ["HSE06 single point with band energies (20 atoms, 24 k-points, bands at 4 k-points): 19 s on 16 vCPUs (Intel Xeon).", "r²SCAN+SOC single point with band energies (20 atoms, 45 k-points, with a search for the band edges over many further k-points): 60 s on 16 vCPUs (AMD EPYC).", "Together these used 21 vCPU-minutes.", "Of these, the runs added for a study of the band edges with spin–orbit coupling (methods run: r²SCAN+SOC) used 16 vCPU-minutes.", "A calculation may also rest on runs that weren't added for it."]}}